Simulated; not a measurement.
{"formula": "Ba4Fe2WMoO12", "space_group": "C2", "property": "electric field gradients and quadrupole couplings", "method": {"name": "r²SCAN+U (U = 2.5 eV on Fe, 3 eV on W and 2.7 eV on Mo)", "program": "dft", "known_error": "In our tests on 74 crystals, none a known magnet or with a U, 83 quadrupole couplings lay typically 10% from the measured ones, but small ones can be far off, and in four salts with nearly degenerate d orbitals Fe's Mössbauer splittings were mostly 1.6 to 3 times too large."}, "notes": ["The gradients are for atoms at rest. Vzz is the tensor's principal value of largest size. A coupling is the size of eQVzz/h, for the isotope's tabulated quadrupole moment Q (Stone, IAEA, INDC(NDS)-0833, 2021). A site's number counts its element's sites in the structure's order.", "Spin–orbit coupling is left out, which can move the gradients at and beside W. In our tests it moved some heavy elements' by next to nothing, and Bi's in Bi₂Se₃ by over half.", "We haven't compared a gradient at W with measurement, so the known error doesn't cover it.", "The gradients are those of the magnetic state, whose order, uneven filling of the orbitals or slight distortion can give a site a gradient or an asymmetry that the structure's symmetry forbids. Where it makes a site's atoms differ, the largest is given. An NQR line leaves out the hyperfine field of that order, which would split it.", "The remaining notes are on the crystal's structure and ground state.", "In our tests on oxides, the gap in r²SCAN with a U missed measured ones by 0.5 eV on average, and was about as often too wide as too narrow.", "r²SCAN+U can choose the wrong magnetic order, or give one to a crystal that really has none.", "With a U, an order of the d orbitals can distort a crystal far more than it really does."], "caution": "Some of these results are doubtful; see the notes after them.", "structure": {"cell": {"a": 10.036, "b": 5.736, "c": 10.038, "beta": 110.34}, "sites": [["Ba", "4c", 0.1253, 0, 0.3761], ["Ba", "4c", 0.1248, 0.4944, 0.874], ["Fe", "4c", 0.2499, 0.4974, 0.2505], ["W", "2a", 0, 0.9923, 0], ["Mo", "2b", 0, 0.5016, 0.5], ["O", "4c", 0.1164, 0.5069, 0.3829], ["O", "4c", 0.1167, 0.988, 0.8831], ["O", "4c", 0.1185, 0.2245, 0.1185], ["O", "4c", 0.1187, 0.2706, 0.6182], ["O", "4c", 0.1201, 0.747, 0.6195], ["O", "4c", 0.1199, 0.7485, 0.1195]], "relaxed_in": "r²SCAN+U (U = 2.5 eV on Fe, 3 eV on W and 2.7 eV on Mo)", "starting_structure": "a calculated one from the Alexandria database"}, "values": {"sites": {"Ba1": {"Vzz_1e21_V_per_m2": 1.56, "asymmetry": 0.89, "isotope": "137Ba", "quadrupole_coupling_size_MHz": 8.87, "highest_NQR_line_MHz": 4.98}, "Ba2": {"Vzz_1e21_V_per_m2": -1.19, "asymmetry": 0.89, "isotope": "137Ba", "quadrupole_coupling_size_MHz": 6.8, "highest_NQR_line_MHz": 3.83}, "Fe": {"Vzz_1e21_V_per_m2": 15.2, "asymmetry": 0.05}, "W": {"Vzz_1e21_V_per_m2": -4.45, "asymmetry": 0.1}, "Mo": {"Vzz_1e21_V_per_m2": -2.44, "asymmetry": 0.05, "isotope": "95Mo", "quadrupole_coupling_size_MHz": 1.3, "highest_NQR_line_MHz": 0.389}, "O1": {"Vzz_1e21_V_per_m2": 2.28, "asymmetry": 0.07, "Vzz_axis": "towards a neighbouring Mo", "isotope": "17O", "quadrupole_coupling_size_MHz": 1.41, "highest_NQR_line_MHz": 0.422}, "O2": {"Vzz_1e21_V_per_m2": 2.43, "asymmetry": 0.04, "Vzz_axis": "towards a neighbouring W", "isotope": "17O", "quadrupole_coupling_size_MHz": 1.51, "highest_NQR_line_MHz": 0.452}, "O3": {"Vzz_1e21_V_per_m2": 2.38, "asymmetry": 0.14, "Vzz_axis": "towards a neighbouring W", "isotope": "17O", "quadrupole_coupling_size_MHz": 1.47, "highest_NQR_line_MHz": 0.44}, "O4": {"Vzz_1e21_V_per_m2": 2.13, "asymmetry": 0.12, "Vzz_axis": "towards a neighbouring Mo", "isotope": "17O", "quadrupole_coupling_size_MHz": 1.32, "highest_NQR_line_MHz": 0.394}, "O5": {"Vzz_1e21_V_per_m2": 3.12, "asymmetry": 0.1, "Vzz_axis": "along its bonds to Fe and Mo", "isotope": "17O", "quadrupole_coupling_size_MHz": 1.93, "highest_NQR_line_MHz": 0.579}, "O6": {"Vzz_1e21_V_per_m2": 3.26, "asymmetry": 0.06, "Vzz_axis": "along its bonds to Fe and W", "isotope": "17O", "quadrupole_coupling_size_MHz": 2.02, "highest_NQR_line_MHz": 0.605}}}, "ground_state": {"method": "r²SCAN+U", "program": "dft", "energy_above_hull_meV_per_atom": 0, "magnetic_order": "antiferromagnetic"}, "notes_on_the_results": {"notes": ["By Löwdin's projections, O2's p orbital along the axis of Vzz holds 1.64 electrons, and the two across it 1.67 each on average; O5's p orbital along the axis of Vzz holds 1.64 electrons, and the two across it 1.68 each on average; O6's p orbital along the axis of Vzz holds 1.64 electrons, and the two across it 1.69 each on average. These counts move charge from anions to cations, so they compare only between sites with like neighbours, and to about 0.03 electron. In our tests an imbalance of under 0.2 electron followed the gradient poorly.", "Where the asymmetry is near 1, Vzz's sign and axis say little.", "The remaining notes are on the crystal's structure and ground state.", "The crystal's relaxation began in space group R-3m with 20 atoms in the primitive cell, and didn't keep that symmetry.", "The electrons with a U may settle in several states, and this is the lowest that a search found in this cell."]}, "run_times": {"this_property": ["r²SCAN+U single point with electric field gradients (40 atoms, 80 k-points, spin-polarised): 2.5 min on 16 vCPUs (AMD EPYC).", "r²SCAN+U single point (40 atoms, 80 k-points, spin-polarised): 3.1 min on 16 vCPUs (AMD EPYC).", "Together these used 89 vCPU-minutes."]}}